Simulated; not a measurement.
{"formula": "Mn2FeSnN", "space_group": "P4/mmm", "property": "magnetocrystalline anisotropy and orbital moments", "method": {"name": "r²SCAN with spin–orbit coupling, in the projected form, by second variation, summed by tetrahedra", "program": "dft", "known_error": "On 20 ferromagnetic metals in our tests, given their measured structures and orders, it had the measured easy direction for 16 and the anisotropy constant within a factor of two for 10, but another order can reverse its sign. r²SCAN has no unique form for spins that can tilt. On 60 random magnets with small cells, in the DFT code but with smearing, older PAW data and coarser k-meshes, the spin–orbit part in its multicollinear form, which we trust less, differed from the projected form's by a median of 21%, and had the other sign for 6. In the projected form, second variation came within 10% of self-consistent runs for 56 of the 58 of those that had both."}, "notes": ["The anisotropy field is 2K/M, the magnetic hardness is √(K/μ₀M²), and the bound on the energy product is for a coercivity as large as that field.", "The anisotropy is for 0 K, and includes the dipolar energy. We haven't tested the orbital moments against measurements.", "The remaining notes are on the crystal's structure and ground state.", "r²SCAN can give a metal moments that are too large, or that the real one lacks, and can choose the wrong order.", "r²SCAN's large moments on Mn made several metals' volumes over 5% too large in our tests.", "r²SCAN puts the magnetic metals Cr, Fe and Co too low in energy beside many of their compounds, so this crystal's energy above the hull may be too high."], "caution": "Some of these results are doubtful; see the notes after them.", "values": {"anisotropy_constant_MJ_per_m3": 0.31, "anisotropy_energy_meV_per_magnetic_atom": 0.042, "easy_axis": "c", "hard_axis": "b", "direction_is_clear_of_the_k_point_error": true, "anisotropy_field_T": 1.7, "magnetic_hardness_parameter": 1.34, "bound_on_the_energy_product_kJ_per_m3": 43, "spin_magnetisation_T": 0.47, "orbital_moments_μB": {"spins along c": {"Mn": 0.013, "Fe": 0.078, "N": -0.001}, "spins along a": {"Mn": 0.03, "Fe": 0.054, "N": 0.004}}}, "structure": {"cell": {"a": 4.128, "c": 3.877}, "sites": [["Mn", "2e", 0, 0.5, 0.5], ["Fe", "1a", 0, 0, 0], ["Sn", "1c", 0.5, 0.5, 0], ["N", "1b", 0, 0, 0.5]], "relaxed_in": "r²SCAN", "starting_structure": "a calculated one from the Alexandria database"}, "ground_state": {"method": "r²SCAN", "program": "dft", "energy_above_hull_meV_per_atom": 95, "magnetic_order": "ferrimagnetic", "kind_of_order_is_decided_in_this_method": false}, "notes_on_the_results": {"notes": ["In the calculated order, spins are opposed in half of the Fe–Mn pairs at 2.83 Å and in all of the Mn–Mn pairs at 2.92 Å. The real crystal's pattern can be another.", "Spin–orbit coupling is added to the collinear state by second variation. In r²SCAN the spin moments within atomic spheres are Mn ±3.17, Fe 2.43, N 0.03 μB. The magnetic atoms are taken to be those of Mn and Fe.", "The easiest direction is c. Spins along a cost 0.042 meV per magnetic atom more, and along b, the hardest, 0.264. The barrier between the first two is K = 0.307 MJ/m³, to within about 0.034 from the k-points and how they are summed. The order has less symmetry than the crystal, and these directions are for one of its domains.", "In meV per magnetic atom, the energy along a less that along c is made of −0.035 from spin–orbit coupling in second variation with smearing, −0.004 from removing the smearing and +0.082 from the dipolar fields between the atoms (without a sample's shape). Half the change in each element's spin–orbit energy is Mn −0.090, Fe −0.031, Sn +0.095, N −0.001. That splits what two elements cause together equally between them, and would add up to the first part if second order were exact.", "Orbital moments are means over a site's atoms, projected on orthogonalised (Löwdin) atomic orbitals, in second variation, and positive where parallel to the atom's spin.", "The elements' parts nearly cancel, so second variation may be far off a self-consistent result.", "The dipolar part is summed over the spin density of the run without spin–orbit coupling. It leaves out each atom's field on itself, taking an atom to be all the points that lie nearest to it. With touching spheres as the atoms, it would be +0.079 meV per magnetic atom, in place of +0.082.", "In its projected form, r²SCAN sees the spin density only along the direction that is being tested, so a tilt of the spins away from that direction has no exchange field.", "The finest k-mesh has 18,522 points. The directions' energies are summed on it by tetrahedra, which have no smearing but converge more slowly with the k-mesh. The density, the spin and orbital moments and the elements' shares have a Gaussian smearing of 0.1 eV. The PAW data and the cutoff, of 561 eV, are the defaults of the DFT code.", "The remaining notes are on the crystal's structure and ground state.", "The magnetic order is undecided, since most of the net moment is that of Fe spins, alone or in chains or layers, on which the other spins' couplings largely cancel, and no order was obtained that differs only in that these alternate.", "In its magnetic order, a distortion strains the crystal by up to 0.8%, which is averaged out in the structure that is given."]}, "run_times": {"this_property": ["r²SCAN single point (5 atoms, 686 k-points, spin-polarised): 33 s on 4 vCPUs (Intel Xeon).", "NumPy and SciPy, dipolar sum over the spin density: 4 s on 4 vCPUs (Intel Xeon).", "r²SCAN single point with force-theorem magnetic anisotropy, continued from the converged state, 2 runs (5 atoms, 686 k-points, spin-polarised): 4.8 min (5,488-point k-mesh for the non-self-consistent bands) and 10 min (18,522-point k-mesh for the non-self-consistent bands) on 4 vCPUs (Intel Xeon).", "Together these used 64 vCPU-minutes."]}}